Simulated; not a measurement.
{"material": "amorphous SiO₂/largely crystalline HfO₂ with an oxide layer of 75% Pr and 25% Sc", "family": "dipole layers between amorphous silica and largely crystalline hafnia", "design": {"dopant": "Pr", "codopant": "Sc", "share": 25}, "added_cations_1e14_per_cm2": {"Pr": 5.44, "Sc": 1.81}, "method": "Learned potentials made this structure. NEP89 quenched the two films, and PET-MAD relaxed them, and then, with every mass set to 25 u, melted the middle of the stack at 5000 K, held it at 3200 K for 4.5 ps, cooled it to 1400 K in 9 ps and then to 100 K, and relaxed it. r²SCAN in our DFT code at 500 eV (PAW, Γ point, dipole correction) then relaxed it for up to 12 steps, towards 0.12 eV/Å. Atoms tagged 0 stayed where the potentials put them, and those tagged 2 moved as one body. The undoped stacks' and crystalline oxides' values were calculated beforehand in our DFT code, with the same PAW files. A threshold shift is the vacuum step of a blank, which is the same stack with a layer of HfO₂, less this stack's. The learned potential is poor for open 4f shells, so it melted La in place of Pr, and only the DFT relaxation tells the two apart. There Pr is trivalent, with its 4f electrons held in the core, so their levels are left out of the gap.", "check_against_measurements": "This method missed its check: for six elements, differences between mean shifts were 0.32 V off, where 0.25 was allowed and predicting no change gives 0.44. That supports a large change's direction, and not its size. The other quantities are unchecked. No measured shift was compared for Pr. Measured with Sc alone, in other stacks: −0.05 V for a whole film of its oxide, with fixed charge taken out (Adachi et al., ECS Transactions 11(4), 157, 2007).", "limits": "There is no silicon channel, gate metal or fixed charge, and the layer was put at the interface by hand. The potentials have no explicit long-range electrostatics. PET-MAD's energies favour large dipoles more than r²SCAN's do, so it probably exaggerates differences between layers. The slab's free faces can set its gap. The melt's height is fixed by an assumed volume for each oxide, which the added thickness mostly repeats.", "note": "This is one small glass. Its step scatters from glass to glass by 0.6 to 1.2 V, depending on the layer, so only the mean of many is a prediction. A state's shares are as our DFT code divides it among the atoms, and another division would give other shares.", "caution": "Some of these results are doubtful; see the notes after them.", "zero_of_the_shifts": "The blank only adds HfO₂ to HfO₂, which should shift nothing, yet its vacuum step lies 0.26 ± 0.05 V from that of the stack with no layer, for an unknown cause. So the zero of these shifts is unsure by about that much, and those from the blank were mostly more negative than the measured ones.", "threshold_shift_of_all_cells_V": {"mean": -0.651, "standard_error": 0.072, "cells": 128, "mean_from_the_stack_with_no_layer": -0.387}, "r2SCAN": {"vacuum_step_hafnia_less_silica_eV": 0.295, "slab_gap_eV": 3.716, "highest_filled_state_shares": {"O": 0.95, "Si": 0.0, "Hf": 0.04, "Pr": 0.0, "Sc": 0.0}, "lowest_empty_state_shares": {"O": 0.57, "Si": 0.11, "Hf": 0.04, "Pr": 0.25, "Sc": 0.03}, "threshold_shift_V": -1.99, "largest_force_left_eV_per_angstrom": 0.171, "dopants": {"Pr": {"effective_coordination_number": 5.8, "oxygen_bond_angstrom": 2.435, "share_of_its_oxygens_on_Si": 0.47, "share_of_its_oxygens_on_Hf": 0.67}, "Sc": {"effective_coordination_number": 4.92, "oxygen_bond_angstrom": 2.046, "share_of_its_oxygens_on_Si": 0.4, "share_of_its_oxygens_on_Hf": 0.6}}, "Si_O_Si_bridges": 42, "oxygens_on_one_Si": 12, "O_O_bonds": 0}, "structure_from_the_learned_potentials": {"cell_angstrom": [10.5, 10.5, 29.0], "elements": "O O O O O Si Si O O O O O O O Si O O Si O O O Si Si Si Si O O Si O O O Si O Si O O O O O O O Si O O O Si O Si O O Si Si O O Si O Si O O Si Si O O O Si O Si O O Si O Si O O O O Hf Hf O Hf Hf O O O O O O O O Hf O O Hf Hf O Hf O Hf Hf O O O Hf O Hf Hf O Hf O Hf O O O O Hf O Hf Hf O Hf O Hf O Hf O O O O O O O O O O O O O O O Hf Hf Hf O O O O Pr O Pr Pr O Pr O O O Pr Pr Sc Sc O O O O O", "tags": "00010000110000011110000101110100111110010010011010111110110100111001111021121221221111122221212221111121122211212212122211121112221211222121211211111111111111111111", "positions_angstrom": [[8.595, 2.858, 5.133], [7.49, 2.323, 7.443], [4.572, 2.184, 7.727], [6.09, 7.156, 12.474], [8.938, 7.068, 8.384], [7.246, 3.088, 6.034], [4.482, 1.883, 6.138], [7.182, 4.684, 6.316], [8.24, 3.432, 12.216], [4.582, 0.253, 9.57], [0.291, 10.341, 7.797], [3.583, 8.041, 5.681], [9.866, 8.601, 6.091], [5.073, 6.066, 6.245], [10.054, 2.414, 5.735], [1.359, 3.099, 11.209], [1.78, 5.352, 12.673], [4.757, 1.848, 9.27], [3.638, 2.574, 10.307], [5.875, 2.416, 5.454], [7.478, 7.368, 6.282], [3.532, 6.531, 6.285], [8.811, 2.454, 8.365], [5.393, 7.631, 13.871], [6.568, 6.095, 6.819], [8.876, 3.605, 9.508], [2.142, 0.998, 9.4], [5.46, 3.263, 13.24], [2.935, 6.519, 7.805], [3.76, 4.996, 9.633], [10.207, 0.818, 5.397], [3.209, 9.513, 6.268], [5.911, 1.744, 12.962], [0.88, 9.511, 11.062], [0.792, 0.612, 11.508], [3.033, 1.084, 12.171], [8.948, 1.119, 9.27], [2.65, 5.409, 5.471], [6.499, 6.269, 8.44], [5.832, 3.011, 9.743], [4.184, 0.282, 5.893], [2.167, 3.931, 6.012], [1.281, 5.468, 9.894], [8.343, 9.506, 7.91], [10.048, 2.59, 7.345], [7.68, 6.762, 9.417], [6.672, 3.957, 14.153], [9.527, 10.202, 8.807], [7.843, 5.655, 10.589], [0.786, 3.398, 5.309], [4.624, 3.931, 10.46], [2.078, 1.643, 10.951], [10.106, 9.328, 10.04], [2.352, 9.182, 10.339], [1.142, 4.704, 11.363], [2.064, 4.099, 7.646], [3.044, 10.139, 9.246], [0.853, 8.525, 12.287], [1.741, 9.798, 5.673], [8.695, 4.325, 10.938], [8.673, 8.107, 7.115], [3.147, 9.31, 7.871], [10.047, 4.999, 11.554], [6.405, 9.773, 12.1], [7.023, 8.315, 11.783], [3.262, 2.797, 5.607], [2.335, 5.307, 8.717], [7.194, 8.083, 10.191], [4.084, 3.296, 14.07], [8.271, 3.546, 13.893], [8.461, 8.321, 12.532], [0.245, 10.005, 6.207], [3.701, 2.891, 23.801], [3.834, 1.167, 17.657], [2.054, 2.429, 15.839], [1.26, 2.891, 23.861], [9.475, 1.189, 19.679], [2.409, 4.64, 23.436], [8.909, 8.14, 21.847], [9.175, 5.423, 16.515], [10.32, 6.389, 22.337], [8.95, 9.895, 23.797], [6.158, 2.252, 16.366], [7.167, 6.033, 16.078], [1.714, 10.247, 16.368], [4.93, 10.002, 20.168], [6.532, 8.433, 14.791], [8.949, 2.894, 23.799], [6.508, 2.892, 23.854], [2.408, 1.14, 23.434], [6.189, 1.142, 22.036], [8.02, 10.098, 16.332], [7.655, 4.642, 23.428], [0.878, 4.612, 19.336], [1.259, 9.888, 23.86], [10.322, 2.892, 22.331], [8.912, 1.148, 21.843], [0.334, 8.767, 16.156], [3.815, 1.139, 19.693], [7.372, 8.673, 18.926], [8.192, 3.719, 16.978], [0.36, 4.886, 17.463], [2.408, 8.139, 23.437], [9.378, 7.384, 15.578], [8.073, 1.614, 16.929], [5.07, 6.392, 22.327], [6.185, 4.642, 22.037], [7.656, 8.141, 23.429], [5.7, 4.771, 18.488], [4.136, 2.176, 15.944], [3.661, 1.142, 21.849], [10.322, 2.945, 20.158], [6.509, 6.393, 23.852], [3.702, 9.894, 23.806], [4.085, 4.652, 19.622], [3.66, 8.146, 21.85], [9.145, 7.952, 19.538], [7.658, 1.142, 23.426], [0.937, 1.141, 22.045], [10.324, 9.89, 22.33], [10.388, 6.437, 20.184], [6.198, 4.414, 16.694], [1.98, 0.431, 19.414], [5.071, 2.892, 22.328], [5.128, 4.243, 11.94], [8.605, 6.7, 18.009], [4.808, 2.829, 20.234], [0.935, 4.643, 22.05], [1.261, 6.39, 23.867], [3.704, 6.392, 23.803], [10.021, 9.79, 20.222], [6.509, 9.893, 23.855], [0.037, 8.466, 18.119], [7.738, 1.351, 18.842], [8.906, 4.648, 21.844], [3.657, 4.646, 21.847], [8.95, 6.391, 23.808], [3.558, 8.514, 18.4], [0.937, 8.136, 22.048], [7.471, 8.026, 16.718], [5.07, 9.893, 22.331], [5.374, 8.219, 19.26], [3.897, 0.544, 14.747], [6.186, 8.143, 22.038], [8.631, 2.112, 14.595], [9.249, 4.734, 14.445], [1.88, 8.306, 19.721], [1.738, 7.528, 15.534], [3.778, 8.92, 16.063], [8.031, 10.316, 13.914], [5.599, 7.981, 17.258], [1.478, 0.9, 14.165], [4.584, 6.531, 14.734], [4.984, 6.512, 20.22], [10.264, 9.856, 14.517], [2.766, 5.196, 14.954], [10.158, 6.97, 13.279], [1.63, 1.41, 17.636], [4.658, 0.131, 12.842], [4.178, 4.181, 16.459], [4.264, 8.773, 13.569], [2.442, 3.283, 19.044], [2.433, 5.872, 19.428], [10.075, 1.385, 17.709]]}, "structure_after_r2SCAN": {"cell_angstrom": [10.5, 10.5, 29.0], "elements": "O O O O O Si Si O O O O O O O Si O O Si O O O Si Si Si Si O O Si O O O Si O Si O O O O O O O Si O O O Si O Si O O Si Si O O Si O Si O O Si Si O O O Si O Si O O Si O Si O O O O Hf Hf O Hf Hf O O O O O O O O Hf O O Hf Hf O Hf O Hf Hf O O O Hf O Hf Hf O Hf O Hf O O O O Hf O Hf Hf O Hf O Hf O Hf O O O O O O O O O O O O O O O Hf Hf Hf O O O O Pr O Pr Pr O Pr O O O Pr Pr Sc Sc O O O O O", "tags": "00010000110000011110000101110100111110010010011010111110110100111001111021121221221111122221212221111121122211212212122211121112221211222121211211111111111111111111", "positions_angstrom": [[8.595, 2.858, 5.133], [7.49, 2.323, 7.443], [4.572, 2.184, 7.727], [5.87, 7.291, 12.412], [8.938, 7.068, 8.384], [7.246, 3.088, 6.034], [4.482, 1.883, 6.138], [7.182, 4.684, 6.316], [8.134, 3.528, 12.206], [4.537, 0.266, 9.579], [0.291, 10.341, 7.797], [3.583, 8.041, 5.681], [9.866, 8.601, 6.091], [5.073, 6.066, 6.245], [10.054, 2.414, 5.735], [1.274, 3.197, 11.11], [1.635, 5.456, 12.625], [4.715, 1.851, 9.273], [3.577, 2.617, 10.259], [5.875, 2.416, 5.454], [7.478, 7.368, 6.282], [3.532, 6.531, 6.285], [8.811, 2.454, 8.365], [5.04, 7.793, 13.729], [6.568, 6.095, 6.819], [8.826, 3.621, 9.5], [2.125, 1.052, 9.301], [5.3, 3.396, 13.231], [2.935, 6.519, 7.805], [3.75, 5.018, 9.595], [10.207, 0.818, 5.397], [3.209, 9.513, 6.268], [5.749, 1.857, 13.025], [0.816, 9.591, 11.053], [0.675, 0.728, 11.335], [2.886, 1.176, 12.093], [8.954, 1.121, 9.264], [2.65, 5.409, 5.471], [6.499, 6.269, 8.44], [5.799, 2.996, 9.754], [4.184, 0.282, 5.893], [2.167, 3.931, 6.012], [1.247, 5.538, 9.845], [8.343, 9.506, 7.91], [10.048, 2.59, 7.345], [7.648, 6.819, 9.42], [6.484, 4.16, 14.095], [9.527, 10.202, 8.807], [7.759, 5.703, 10.58], [0.786, 3.398, 5.309], [4.596, 3.949, 10.425], [1.991, 1.739, 10.838], [10.058, 9.303, 10.035], [2.267, 9.243, 10.32], [1.04, 4.795, 11.311], [2.064, 4.099, 7.646], [3.001, 10.168, 9.232], [0.779, 8.769, 12.386], [1.741, 9.798, 5.673], [8.611, 4.377, 10.918], [8.673, 8.107, 7.115], [3.147, 9.31, 7.871], [9.954, 5.094, 11.499], [6.202, 9.894, 11.997], [6.849, 8.433, 11.745], [3.262, 2.797, 5.607], [2.335, 5.307, 8.717], [7.118, 8.139, 10.161], [3.886, 3.48, 13.98], [8.074, 3.735, 13.879], [8.263, 8.465, 12.525], [0.245, 10.005, 6.207], [3.158, 3.476, 23.688], [3.275, 1.648, 17.602], [1.7, 2.614, 15.494], [0.717, 3.475, 23.748], [9.384, 1.681, 19.491], [1.866, 5.225, 23.322], [8.366, 8.724, 21.734], [8.728, 5.754, 16.463], [9.778, 6.974, 22.224], [8.407, 10.48, 23.684], [5.77, 2.506, 16.328], [6.73, 6.33, 16.0], [1.38, 10.389, 16.126], [4.277, 10.62, 20.037], [6.067, 8.711, 14.68], [8.406, 3.479, 23.686], [5.965, 3.477, 23.741], [1.865, 1.724, 23.321], [5.646, 1.727, 21.923], [7.567, 10.377, 16.229], [7.112, 5.226, 23.315], [0.434, 5.155, 19.304], [0.716, 10.473, 23.747], [9.779, 3.476, 22.218], [8.369, 1.733, 21.73], [-0.078, 8.954, 16.028], [3.127, 1.857, 19.619], [6.844, 9.097, 18.831], [7.752, 4.045, 16.912], [-0.083, 5.3, 17.418], [1.865, 8.723, 23.324], [8.975, 7.626, 15.413], [7.71, 1.903, 16.864], [4.528, 6.977, 22.214], [5.642, 5.227, 21.924], [7.113, 8.726, 23.316], [5.242, 5.282, 18.375], [3.824, 2.354, 15.825], [3.118, 1.727, 21.736], [9.864, 3.535, 20.057], [5.966, 6.977, 23.739], [3.159, 10.479, 23.693], [3.645, 5.236, 19.549], [3.117, 8.731, 21.737], [8.648, 8.495, 19.426], [7.115, 1.727, 23.313], [0.394, 1.726, 21.932], [9.781, 10.474, 22.217], [9.929, 7.006, 20.072], [5.772, 4.714, 16.659], [1.227, 1.154, 19.24], [4.528, 3.476, 22.215], [5.067, 4.325, 11.882], [8.19, 7.158, 17.886], [4.341, 3.39, 20.129], [0.392, 5.227, 21.936], [0.718, 6.974, 23.754], [3.161, 6.977, 23.69], [9.614, 10.245, 20.118], [5.966, 10.477, 23.742], [-0.395, 8.946, 17.992], [7.56, 1.663, 18.767], [8.363, 5.233, 21.731], [3.114, 5.231, 21.734], [8.407, 6.976, 23.695], [3.025, 9.066, 18.213], [0.394, 8.721, 21.935], [6.959, 8.34, 16.641], [4.527, 10.478, 22.218], [4.814, 8.841, 19.153], [3.642, 0.622, 14.704], [5.644, 8.728, 21.925], [8.375, 2.309, 14.592], [9.015, 4.965, 14.408], [1.38, 8.749, 19.657], [1.263, 7.622, 15.328], [3.341, 8.969, 15.859], [7.699, 10.542, 13.87], [5.103, 8.302, 17.195], [1.244, 0.932, 13.942], [4.214, 6.732, 14.638], [4.472, 7.122, 20.1], [9.895, 10.083, 14.424], [2.406, 5.32, 14.868], [9.964, 7.142, 13.276], [1.193, 1.573, 17.246], [4.469, 0.235, 12.824], [3.772, 4.347, 16.386], [3.897, 8.878, 13.308], [2.036, 3.865, 19.145], [1.975, 6.456, 19.283], [9.722, 1.825, 17.452]]}, "notes_on_the_results": {"known_limit": "Where our DFT code holds a lanthanide's 4f shell in the core, it uses pslibrary's PAW files with an added f projector. That projector was set by agreement with VASP, so a repeat in VASP isn't wholly independent. "}, "run_times": ["melt and quench of 2 cells with the learned potential PET-MAD, 64 runs (164 atoms): 2,229 to 6,141 s each on 4 vCPUs (AMD EPYC, Intel Xeon).", "r²SCAN relaxation in our DFT code, 128 runs (164 atoms): 141 to 1,591 s each on 16 vCPUs (AMD EPYC, Intel Xeon).", "HSE06 single point in our DFT code, 4 runs (164 atoms): 401 to 1,098 s each on 16 vCPUs (AMD EPYC, Intel Xeon)."]}